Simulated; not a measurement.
{"formula": "Y2O3", "space_group": "C2/m", "property": "point defect", "of": {"defect": "Dy on Y's site", "site": ["Y", "4i", 0.1906, 0, 0.137]}, "method": {"name": "r²SCAN supercell at one k-point, searched from several starting structures in PBEsol, corrected for its size, and set against HSE06's band edges, with the 4f electrons of Dy held in the core, as many as Dy³⁺ has", "program": "VASP 6.6.1, with our DFT code for the band edges and the permittivity, and pydefect 0.10.1 for the correction", "known_error": "This sort of defect wasn't checked systematically, but donors' levels deeper than 0.1 eV were 0.4 eV from measured ones on average, and anion vacancies' 0.6 eV; any level at which the 4f shell of Dy gains or loses an electron is missing, and so is any charge that needs one; formation energies were 0.5 eV off for Schottky and Frenkel pairs, nearly all in halides, and a like calculation of neutral oxygen vacancies was 0.8 eV off."}, "notes": ["The 4f electrons of Dy are held in the core, so any band edge, level or trapping that they would bring is left out.", "O₂ is taken as no richer than at 1000 K and 1 bar, and all else is at 0 K.", "An electron that might trap itself beside it wasn't sought. Only the nearest neighbours are listed, so longer bonds may be left out. HSE06 often makes so wide a gap too narrow, by a few tenths of an eV or, in the widest, by over 2 eV, so levels may lie further from one edge or both than is given, and one just inside the true gap may be missed. The edges' error also passes into the formation energies of charged states, and of those with a shallow or localised carrier.", "The remaining notes are on the crystal's structure and ground state.", "A real form can lie above another if it is made at high pressure or temperature. DFT can also misrank two forms, as r²SCAN puts rutile above anatase, and hcp Co above bcc.", "The gap in r²SCAN is typically 20 to 30% too narrow, by our tests."], "caution": "Some of these results are doubtful; see the notes after them.", "structure": {"cell": {"a": 13.947, "b": 3.489, "c": 8.613, "beta": 100.2}, "sites": [["Y", "4i", 0.1353, 0, 0.4875], ["Y", "4i", 0.1906, 0, 0.137], ["Y", "4i", 0.4671, 0, 0.1866], ["O", "2a", 0, 0, 0], ["O", "4i", 0.0291, 0, 0.6569], ["O", "4i", 0.2934, 0, 0.3767], ["O", "4i", 0.3254, 0, 0.0302], ["O", "4i", 0.3724, 0, 0.7177]], "relaxed_in": "r²SCAN", "starting_structure": "a calculated one from the Materials Project"}, "values": {"host_band_gap_eV": 5.61, "stable_charges": [0], "further_charges_may_be_stable": true, "transition_levels": [], "formation_energy_with_fermi_level_at_valence_band_top_eV": {"0": 0.12}, "formation_energy_with_fermi_level_in_mid_gap_eV": 0.12, "growth_for_these_energies": {"favours_the_defect": "most", "chemical_potentials_from_elements_at_0_K_eV": {"Dy": -0.18, "Y": 0.0}, "in_equilibrium_with": ["solid Dy₂O₃ from the Materials Project"]}}, "ground_state": {"method": "r²SCAN", "program": "our DFT code", "energy_above_hull_meV_per_atom": 34, "magnetic_order": "none"}, "notes_on_the_results": {"notes": ["Charges from +2 to −2 were calculated, in a supercell of 75 atoms whose images lie 10.2 Å apart. There, at one mean-value k-point, away from Γ, VASP relaxed 17 defect structures with PBEsol, and then, with r²SCAN, the best at each charge that the defect held. A relaxation stops, often at its first step in the second functional, once it is predicted to gain under 4 meV more in the first or 8 meV in the second, and that gain is counted. One that runs out of steps may have up to 50 meV left. The size correction (after Kumagai and Oba) uses a static permittivity of 17 to 26 by axis. Of three sites it is on the one that is lowest at a charge of 0, by 0.00 and 0.03 eV in PBEsol. Its other charges were started only there, and on another site its levels may differ.", "Aligned by the mean electrostatic potential, HSE06's valence-band top lies 0.74 eV below r²SCAN's, and its conduction-band bottom 0.27 eV above r²SCAN's, whose gap is 4.59 eV with the supercell's settings. Unless it is said below, a deep level stays put while those edges move, so its depth changes by that edge's shift.", "At a charge of 0, it has 7 O at 2.23 to 2.70 Å, where Y had 7 O at 2.23 to 2.71 Å. At a charge of −2, it has 7 O at 2.23 to 2.69 Å, where Y had 7 O at 2.23 to 2.71 Å. At a charge of +1 the defect has the localised hole. 57% of its orbital is on one O, with 17% in all on two more O and 9% on one Y nearby. The first O's 4 bonds to Y, of 2.24 to 2.47 Å, lengthen by between 0.01 and 0.13 Å, and its bond to Dy, of 2.40 Å, lengthens by 0.08 Å.", "At a charge of +2 it or the atoms near it can rearrange, but the best such structure that was found misses being stable by 0.24 eV where it comes nearest: it has 7 O at 2.23 to 2.44 Å, where Y had 7 O at 2.23 to 2.71 Å, and lies 0.3 Å off the site.", "Lower forms of this crystal don't count as competing phases. So where a listed phase is only such a form with defects in it, as judged by its atoms' distances to their neighbours, its energy is raised by this crystal's height above that form.", "The following capture's numbers are only for information, and aren't settled, since the energy of one of its two charges isn't. At a charge of +1 the defect can capture an electron from the conduction-band bottom, which frees 5.04 eV. The atoms then move, by 2.0 amu^½ Å in mass-weighted distance, and give 0.90 eV to phonons, so the emission peaks at 4.14 eV. Of that relaxation, 0.35 eV is the correction for the cell's size, mostly for the ions' polarisation beyond it. The motion and its forces are only those within the cell. By the forces that set off that motion, the phonons' mean energy is 54 meV, and so the Huang–Rhys factor is 17. That makes the band 0.52 eV wide at half its height in the cold, and 0.59 eV at 300 K. The two states' parabolas cross 4.8 eV up, which is the classical barrier to capture without light. Any error in HSE06's gap passes into these energies.", "These further numbers aren't settled. With a calculated band mass of 1.5 free-electron masses, a hydrogen-like model would bind the hole at a charge of −1 by roughly 0.19 eV.", "At a charge of −2, but for the move of the conduction-band bottom to HSE06's, electrons are bound hardly more deeply than in the perfect crystal, if at all, and may lie on the host. So that charge isn't counted. A hole traps itself beside it by 0.57 eV, and in the perfect crystal by 0.52 eV, so the defect hardly binds it, and the energy and levels at a charge of +1 aren't counted. Whether a charge more negative than 0 is stable isn't known, since that turns on an energy that this method can't give.", "These numbers aren't settled, and are only for information. With the Fermi level at the valence-band top, the formation energy came out at −0.20 eV at a charge of +2, −0.45 eV at +1 and 11.07 eV at −2. A localised carrier's energy is from an orbital of the distorted cell without it, and moves with its band edge from r²SCAN to HSE06. Counted from the valence-band top, the runs put the level (+1/0) at 0.57 eV and the level (0/−2) at 5.47 eV.", "The remaining notes are on the crystal's structure and ground state.", "The crystal lies 34 meV per atom above another structure of this formula, a measured one (COD 1513300) in space group Ia-3."]}, "run_times": {"this_property": ["Our DFT code, r²SCAN single point (15 atoms, 60 k-points): 8 s on 4 vCPUs (AMD EPYC).", "Our DFT code, HSE06 single point with band energies (15 atoms, 36 k-points, bands at 3 k-points): 51 s on 16 vCPUs (AMD EPYC).", "Our DFT code, r²SCAN single point with band energies (15 atoms, 108 k-points, bands at 4 k-points): 9 s on 4 vCPUs (AMD EPYC).", "Our DFT code, r²SCAN DFPT Γ-point phonons, permittivity and Born charges with their ground state (15 atoms, 60 k-points, further k-points of its own for the field's response): 31 s on 16 vCPUs (Intel Xeon).", "pydefect, finite-size charge corrections, 23 runs: 2 to 6 s each on 4 vCPUs, summing to 70 s.", "Its runs, timed or not, include those on the perfect crystal, and any on an element, but not those behind its hull of competing phases."]}}